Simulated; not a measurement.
{"formula": "LaInO3", "space_group": "P6_3cm", "property": "surface energy and band edges", "of": {"face": "(1 0 -1 0)", "termination": "O, with LaInO at 0.11 Å, O at 0.23 Å and LaInO3 at 2.02 Å beneath it as cut"}, "method": {"name": "r²SCAN on a slab, with HSE06 for the band edges that are marked so", "program": "dft", "known_error": "In our tests on ten faces, ionisation energies were on average 0.4 eV off in HSE06 and 0.8 in r²SCAN, and up to 1.1 and 1.7 too low (MgO), and seven faces' affinities 0.3 and 0.4 eV off on average, and up to 0.9 and 1.2; the surface energy is untested."}, "notes": ["The band edges are the crystal's own, and leave out the face's states in the gap.", "The cut breaks 9.7 La–O (2.44 to 2.45 Å) and 4.9 In–O (2.21 Å) bonds per nm², for the two new faces together.", "The slab is bare and stoichiometric. A learned potential (PET-OMat) chose its cut and starting positions, from which r²SCAN relaxed it, with its middle held. A reconstruction may have been missed.", "The remaining notes are on the crystal's structure and ground state.", "The gap in r²SCAN is typically 20 to 30% too narrow, by our tests."], "values": {"surface_energy_J_per_m2": 0.95, "ionisation_energy_eV": 5.45, "electron_affinity_eV": 2.74, "ionisation_energy_hse06_eV": 6.08, "electron_affinity_hse06_eV": 2.44, "gap_at_face_eV": 2.42, "filled_surface_states_above_valence_top_eV": 0.29, "tensile_surface_stress_averaged_over_directions_N_per_m": 0.4, "outer_atoms_move_out_from_slab_middle_A": {"O": -0.06}}, "structure": {"cell": {"a": 6.61, "c": 12.437}, "sites": [["La", "2a", 0, 0, 0], ["La", "4b", "1/3", "2/3", 0.0302], ["In", "6c", 0.3337, 0, 0.2682], ["O", "2a", 0, 0, 0.2886], ["O", "4b", "1/3", "2/3", 0.2524], ["O", "6c", 0.3136, 0, 0.1012], ["O", "6c", 0.3531, 0, 0.4347]], "relaxed_in": "r²SCAN", "starting_structure": "a calculated one from the Alexandria database", "slab": {"atoms": 90, "thickness_A": 17.2, "surface_cell": {"a": 6.61, "b": 12.44, "gamma": 90.0}}}, "ground_state": {"method": "r²SCAN", "program": "dft", "energy_above_hull_meV_per_atom": 25, "magnetic_order": "none"}, "notes_on_the_results": {"notes": ["The remaining notes are on the crystal's structure and ground state.", "The crystal lies 25 meV per atom above another structure of this formula, a measured one (COD 2013696) in space group Pnma."]}, "run_times": {"this_property": ["The learned potential PET-OMat, first guess at the structure, which DFT may not use (30 atoms): 10 s on 4 vCPUs (AMD EPYC).", "The learned potential PET-OMat, screening and relaxations of candidate slabs, 5 runs: from 10 s (at most 128 atoms) to 8.6 min (at most 128 atoms, 10 faces) on 16 vCPUs (AMD EPYC), summing to 21 min.", "r²SCAN relaxation in a fixed cell, 6 runs (cell with vacuum): from 34 s (60 atoms, 6 k-points, 6 steps) to 3.9 min (240 atoms, 2 k-points, 6 steps) on 16 vCPUs (AMD EPYC), summing to 10 min.", "r²SCAN single point, 9 runs (cell with vacuum): from 32 s (120 atoms, 2 k-points) to 4.3 min (240 atoms, 4 k-points) on 16 vCPUs (AMD EPYC), summing to 16 min.", "r²SCAN single point, 4 runs: from 28 s (30 atoms, 32 k-points) to 74 s (30 atoms, 48 k-points) on 4 vCPUs (AMD EPYC), summing to 3.3 min.", "r²SCAN single point with band energies, 3 runs (cell with vacuum): from 1.8 min (90 atoms, 8 k-points, bands at 14 k-points) to 16 min (240 atoms, 4 k-points, bands at 14 k-points) on 16 vCPUs (AMD EPYC), summing to 24 min.", "r²SCAN single point with band energies (30 atoms, 32 k-points, bands at 1 k-point): 19 s on 4 vCPUs (AMD EPYC).", "HSE06 single point with band energies (30 atoms, 32 k-points, bands at 1 k-point): 53 s on 16 vCPUs (AMD EPYC).", "HSE06 single point, 3 runs (cell with vacuum): from 57 s (60 atoms, 2 k-points) to 3.2 min (150 atoms, 1 k-point) on 16 vCPUs, summing to 7.4 min.", "Together these used 22 vCPU-hours.", "These runs were for 3 cuts of its faces together."]}}